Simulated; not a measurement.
{"material": "amorphous SiO₂/largely crystalline HfO₂ with an oxide layer of 75% Gd and 25% Sr", "family": "dipole layers between amorphous silica and largely crystalline hafnia", "design": {"dopant": "Sr", "codopant": "Gd", "share": 75}, "added_cations_1e14_per_cm2": {"Gd": 5.44, "Sr": 1.81}, "method": "Learned potentials made this structure. NEP89 quenched the two films, and PET-MAD relaxed them, and then, with every mass set to 25 u, melted the middle of the stack at 5000 K, held it at 3200 K for 4.5 ps, cooled it to 1400 K in 9 ps and then to 100 K, and relaxed it. r²SCAN in VASP at 420 eV (PAW, Γ point, dipole correction) then relaxed it for up to 12 steps, towards 0.12 eV/Å. Atoms tagged 0 stayed where the potentials put them, and those tagged 2 moved as one body. A threshold shift is the vacuum step of a blank, which is the same stack with a layer of HfO₂, less this stack's. The learned potential is poor for open 4f shells, so it melted Y in place of Gd, and only the DFT relaxation tells the two apart. There Gd is trivalent, with its 4f electrons held in the core, so their levels are left out of the gap. Our DFT code has no PAW file of Eu, Gd or Yb with 4f in the core, so VASP calculated these cells. The undoped ones are our DFT code's.", "check_against_measurements": "This method missed its check: for six elements, differences between mean shifts were 0.32 V off, where 0.25 was allowed and predicting no change gives 0.44. That supports a large change's direction, and not its size. The other quantities are unchecked. Measured with Gd alone, in other stacks: about −0.35 V from a cap of unknown dose, though +0.11 V without the gate's silicon overlayer (Caraveo-Frescas et al., Applied Physics Letters, 2012). Measured with Sr alone, in other stacks: the most negative of five caps of unknown dose (Kirsch et al., Applied Physics Letters, 2008), whose shifts were 0.25 to 0.6 V in size (Sivasubramani et al., VLSI Symposium 2007).", "limits": "There is no silicon channel, gate metal or fixed charge, and the layer was put at the interface by hand. The potentials have no explicit long-range electrostatics. PET-MAD's energies favour large dipoles more than r²SCAN's do, so it probably exaggerates differences between layers. The slab's free faces can set its gap. The melt's height is fixed by an assumed volume for each oxide, which the added thickness mostly repeats.", "note": "This is one small glass. Its step scatters from glass to glass by 0.6 to 1.2 V, depending on the layer, so only the mean of many is a prediction. A state's shares are of its weight inside VASP's PAW spheres, and another division would give other shares.", "zero_of_the_shifts": "The blank only adds HfO₂ to HfO₂, which should shift nothing, yet its vacuum step lies 0.26 ± 0.05 V from that of the stack with no layer, for an unknown cause. So the zero of these shifts is unsure by about that much, and those from the blank were mostly more negative than the measured ones.", "threshold_shift_of_all_cells_V": {"mean": -0.618, "standard_error": 0.074, "cells": 128, "mean_from_the_stack_with_no_layer": -0.353}, "r2SCAN": {"vacuum_step_hafnia_less_silica_eV": -1.44, "slab_gap_eV": 3.978, "highest_filled_state_shares": {"O": 0.94, "Si": 0.0, "Hf": 0.06, "Gd": 0.0, "Sr": 0.0}, "lowest_empty_state_shares": {"O": 0.2, "Si": 0.0, "Hf": 0.66, "Gd": 0.12, "Sr": 0.01}, "threshold_shift_V": -0.178, "largest_force_left_eV_per_angstrom": 0.415, "dopants": {"Gd": {"effective_coordination_number": 5.5, "oxygen_bond_angstrom": 2.311, "share_of_its_oxygens_on_Si": 0.59, "share_of_its_oxygens_on_Hf": 0.48}, "Sr": {"effective_coordination_number": 6.2, "oxygen_bond_angstrom": 2.618, "share_of_its_oxygens_on_Si": 0.71, "share_of_its_oxygens_on_Hf": 0.36}}, "Si_O_Si_bridges": 39, "oxygens_on_one_Si": 18, "O_O_bonds": 0}, "structure_from_the_learned_potentials": {"cell_angstrom": [10.5, 10.5, 29.0], "elements": "O O O O Si O Si O O O O O Si O O Si Si Si O Si Si O O O Si O Si O O Si O O O Si O O O O O Si Si O O Si O O O O O Si Si O O O O O O Si Si O Si O O O Si Si O O Si O O Si O O Hf Hf O O O O O O O O O Hf Hf O Hf O Hf Hf Hf Hf O O Hf O Hf O O O O O O O O Hf Hf O Hf Hf Hf O O O Hf O O O O O O Hf O Hf O O O O O O Hf Hf O O O Hf O O O O Hf Hf Gd O Gd O O Sr O O Gd O Gd Sr Gd O Gd O O O O", "tags": "1011000011011110101110010000111011011111000100010111010000001110010100101121121211222112121112222122121112122222112222212112111112122121111222121111111111111111111", "positions_angstrom": [[5.105, 7.97, 10.102], [8.443, 6.073, 7.705], [2.154, 3.733, 13.48], [7.009, 1.876, 10.963], [9.724, 2.888, 8.186], [2.887, 0.908, 7.89], [4.263, 3.494, 6.858], [10.034, 6.24, 5.695], [0.728, 9.099, 10.069], [1.46, 8.266, 12.484], [4.219, 4.968, 6.191], [9.084, 6.336, 10.378], [3.461, 1.82, 9.151], [4.458, 5.483, 10.458], [7.113, 7.606, 14.869], [7.697, 0.242, 5.716], [3.648, 3.011, 13.578], [8.454, 5.959, 6.071], [8.986, 0.319, 11.617], [5.551, 7.473, 14.367], [1.987, 8.666, 11.035], [3.634, 6.554, 8.053], [2.22, 6.694, 5.889], [5.672, 10.073, 11.778], [1.938, 1.7, 6.804], [7.77, 4.581, 5.481], [6.352, 8.117, 5.975], [4.83, 7.526, 5.831], [7.42, 4.459, 9.473], [6.058, 0.594, 10.573], [3.547, 1.534, 12.866], [3.028, 2.708, 6.102], [8.913, 8.818, 8.864], [8.712, 5.328, 9.136], [8.655, 2.882, 6.998], [9.243, 1.888, 9.406], [9.242, 2.966, 11.88], [5.148, 7.742, 12.796], [2.434, 1.945, 10.424], [8.728, 1.75, 10.952], [7.491, 9.409, 8.359], [9.236, 10.458, 5.272], [0.541, 7.594, 7.79], [2.449, 0.987, 11.783], [6.641, 9.567, 5.243], [3.904, 3.24, 8.45], [10.012, 4.357, 8.821], [6.768, 10.06, 9.599], [6.643, 8.289, 7.558], [4.044, 6.789, 9.636], [0.271, 0.168, 16.172], [4.893, 6.034, 14.71], [7.672, 0.173, 7.35], [9.394, 7.344, 12.9], [0.144, 10.117, 7.557], [0.609, 8.67, 5.388], [5.844, 3.1, 6.687], [0.024, 8.908, 8.638], [0.727, 7.261, 6.189], [7.322, 1.73, 5.164], [8.344, 6.747, 11.805], [4.696, 3.909, 12.789], [2.679, 7.354, 10.388], [1.306, 0.767, 5.632], [0.179, 10.134, 5.927], [5.852, 8.472, 11.472], [0.671, 2.4, 7.605], [7.376, 5.571, 12.307], [3.73, 6.478, 6.456], [7.495, 7.1, 5.429], [4.806, 1.244, 9.82], [7.357, 3.101, 6.07], [1.901, 2.05, 19.025], [2.137, 4.692, 19.644], [7.361, 7.11, 23.408], [4.631, 0.026, 19.421], [10.28, 0.129, 17.804], [8.509, 1.86, 23.836], [7.336, 3.141, 16.286], [8.835, 3.611, 22.023], [4.848, 5.365, 20.188], [9.964, 9.066, 19.974], [3.259, 5.356, 23.834], [0.862, 3.607, 21.83], [0.822, 8.859, 23.789], [6.731, 8.445, 16.692], [3.935, 3.738, 19.53], [8.51, 8.858, 23.836], [9.447, 3.328, 16.52], [6.11, 3.612, 21.824], [7.58, 4.072, 19.939], [6.508, 1.736, 17.526], [9.185, 7.103, 19.364], [7.362, 3.61, 23.41], [3.265, 8.863, 23.833], [6.069, 8.861, 23.778], [4.701, 8.862, 22.303], [10.142, 1.762, 20.213], [9.953, 8.86, 22.314], [3.264, 1.86, 23.832], [8.651, 8.094, 17.49], [3.581, 3.61, 22.015], [6.986, 0.879, 19.266], [2.716, 10.012, 18.986], [7.352, 8.462, 19.519], [3.585, 7.11, 22.023], [6.086, 3.506, 18.68], [4.7, 1.862, 22.303], [7.364, 0.108, 23.41], [0.82, 1.861, 23.791], [9.952, 1.861, 22.315], [2.114, 3.608, 23.413], [8.37, 9.975, 18.783], [6.053, 6.646, 17.403], [8.834, 7.113, 22.018], [6.064, 5.361, 23.78], [2.114, 7.11, 23.414], [6.111, 7.108, 21.822], [0.863, 7.113, 21.829], [0.223, 6.577, 18.264], [3.584, 0.113, 22.016], [1.974, 7.038, 16.186], [7.415, 5.94, 19.534], [2.119, 0.109, 23.415], [4.916, 8.599, 15.392], [2.051, 5.886, 17.817], [7.482, 10.47, 16.936], [9.696, 5.162, 20.231], [5.242, 9.187, 17.928], [0.817, 5.364, 23.782], [8.89, 3.378, 18.56], [8.507, 5.363, 23.833], [4.698, 5.359, 22.305], [5.539, 7.171, 19.375], [6.068, 1.863, 23.777], [4.735, 8.773, 20.304], [3.645, 4.246, 17.552], [0.45, 3.561, 19.518], [4.448, 1.903, 20.229], [8.837, 0.11, 22.024], [0.863, 0.109, 21.834], [6.112, 0.109, 21.824], [0.986, 0.274, 19.627], [9.948, 5.363, 22.309], [5.469, 4.712, 16.275], [10.199, 9.606, 15.116], [2.667, 2.255, 16.793], [1.032, 0.97, 12.583], [0.772, 3.864, 17.434], [9.931, 7.049, 15.377], [10.37, 1.732, 15.643], [4.041, 2.948, 15.183], [3.236, 8.728, 16.876], [2.879, 10.018, 11.194], [10.109, 9.464, 12.779], [3.196, 5.963, 12.665], [0.141, 2.911, 13.426], [9.78, 4.437, 15.017], [6.191, 4.226, 11.17], [1.904, 0.164, 16.293], [4.588, 1.323, 17.584], [7.398, 8.065, 11.456], [3.516, 7.073, 18.426]]}, "structure_after_r2SCAN": {"cell_angstrom": [10.5, 10.5, 29.0], "elements": "O O O O Si O Si O O O O O Si O O Si Si Si O Si Si O O O Si O Si O O Si O O O Si O O O O O Si Si O O Si O O O O O Si Si O O O O O O Si Si O Si O O O Si Si O O Si O O Si O O Hf Hf O O O O O O O O O Hf Hf O Hf O Hf Hf Hf Hf O O Hf O Hf O O O O O O O O Hf Hf O Hf Hf Hf O O O Hf O O O O O O Hf O Hf O O O O O O Hf Hf O O O Hf O O O O Hf Hf Gd O Gd O O Sr O O Gd O Gd Sr Gd O Gd O O O O", "tags": "1011000011011110101110010000111011011111000100010111010000001110010100101121121211222112121112222122121112122222112222212112111112122121111222121111111111111111111", "positions_angstrom": [[5.075, 7.99, 9.956], [8.443, 6.073, 7.705], [1.975, 3.169, 13.872], [6.933, 1.87, 10.932], [9.724, 2.888, 8.186], [2.887, 0.908, 7.89], [4.263, 3.494, 6.858], [10.034, 6.24, 5.695], [0.652, 9.059, 10.11], [1.419, 8.184, 12.456], [4.219, 4.968, 6.191], [8.958, 6.3, 10.325], [3.455, 1.813, 9.134], [4.394, 5.479, 10.41], [6.777, 7.371, 14.626], [7.697, 0.242, 5.716], [3.562, 2.701, 13.534], [8.454, 5.959, 6.071], [9.031, 0.741, 11.897], [5.239, 7.282, 14.078], [1.955, 8.58, 11.016], [3.634, 6.554, 8.053], [2.22, 6.694, 5.889], [5.62, 10.044, 11.74], [1.938, 1.7, 6.804], [7.77, 4.581, 5.481], [6.352, 8.117, 5.975], [4.83, 7.526, 5.831], [7.363, 4.377, 9.376], [6.016, 0.57, 10.553], [3.544, 1.249, 12.793], [3.028, 2.708, 6.102], [8.912, 8.826, 8.875], [8.655, 5.273, 9.102], [8.655, 2.882, 6.998], [9.2, 1.849, 9.36], [9.112, 3.294, 11.598], [4.928, 7.638, 12.52], [2.438, 1.89, 10.414], [8.627, 1.94, 10.882], [7.491, 9.409, 8.359], [9.236, 10.458, 5.272], [0.541, 7.594, 7.79], [2.45, 0.806, 11.682], [6.641, 9.567, 5.243], [3.904, 3.24, 8.45], [10.012, 4.357, 8.821], [6.812, 10.064, 9.621], [6.643, 8.289, 7.558], [4.007, 6.792, 9.604], [-0.168, -0.059, 15.85], [4.515, 5.869, 14.368], [7.672, 0.173, 7.35], [9.296, 7.183, 12.783], [0.144, 10.117, 7.557], [0.609, 8.67, 5.388], [5.844, 3.1, 6.687], [0.024, 8.908, 8.638], [0.727, 7.261, 6.189], [7.322, 1.73, 5.164], [8.192, 6.674, 11.729], [4.322, 3.717, 12.566], [2.61, 7.282, 10.329], [1.306, 0.767, 5.632], [0.179, 10.134, 5.927], [5.766, 8.448, 11.367], [0.671, 2.4, 7.605], [7.133, 5.569, 12.183], [3.73, 6.478, 6.456], [7.495, 7.1, 5.429], [4.794, 1.202, 9.761], [7.357, 3.101, 6.07], [1.415, 1.868, 18.61], [1.63, 4.482, 19.208], [6.807, 6.881, 22.91], [4.123, -0.177, 18.976], [9.812, -0.12, 17.443], [7.955, 1.631, 23.338], [6.934, 2.878, 15.884], [8.281, 3.382, 21.525], [4.327, 5.104, 19.709], [9.417, 8.829, 19.574], [2.705, 5.127, 23.336], [0.307, 3.378, 21.333], [0.268, 8.63, 23.291], [6.307, 8.272, 16.403], [3.373, 3.484, 19.056], [7.956, 8.629, 23.339], [8.974, 3.084, 16.128], [5.556, 3.383, 21.326], [7.012, 3.839, 19.437], [5.926, 1.48, 16.968], [8.709, 6.909, 18.91], [6.807, 3.381, 22.912], [2.711, 8.634, 23.335], [5.515, 8.632, 23.28], [4.147, 8.633, 21.805], [9.599, 1.535, 19.727], [9.399, 8.632, 21.816], [2.71, 1.632, 23.334], [8.218, 7.88, 17.128], [3.026, 3.381, 21.518], [6.449, 0.772, 18.775], [2.205, 9.792, 18.564], [6.798, 8.322, 19.017], [3.031, 6.882, 21.525], [5.563, 3.299, 18.147], [4.146, 1.633, 21.805], [6.81, -0.12, 22.912], [0.266, 1.633, 23.293], [9.398, 1.632, 21.817], [1.56, 3.38, 22.915], [7.86, 9.858, 18.465], [5.583, 6.488, 17.07], [8.279, 6.884, 21.52], [5.51, 5.132, 23.282], [1.56, 6.881, 22.916], [5.557, 6.88, 21.324], [0.309, 6.884, 21.332], [-0.244, 6.383, 17.807], [3.03, -0.116, 21.518], [1.583, 6.742, 15.731], [6.923, 5.719, 19.113], [1.565, -0.119, 22.917], [4.578, 8.442, 15.029], [1.598, 5.68, 17.413], [7.038, 10.272, 16.565], [9.235, 4.98, 19.768], [4.746, 9.04, 17.502], [0.262, 5.136, 23.284], [8.4, 3.229, 18.146], [7.953, 5.134, 23.335], [4.144, 5.131, 21.807], [5.009, 6.942, 18.986], [5.514, 1.634, 23.279], [4.185, 8.548, 19.836], [3.124, 4.084, 17.096], [-0.074, 3.368, 19.078], [3.938, 1.69, 19.777], [8.283, -0.119, 21.526], [0.309, -0.12, 21.336], [5.558, -0.12, 21.326], [0.523, 0.093, 19.178], [9.394, 5.134, 21.811], [5.15, 4.528, 16.004], [9.808, 9.351, 14.807], [2.182, 2.143, 16.23], [1.024, 0.718, 12.413], [0.287, 3.663, 17.027], [9.528, 6.8, 15.176], [9.909, 1.475, 15.316], [4.192, 2.578, 15.051], [2.796, 8.529, 16.41], [2.912, 9.882, 11.034], [9.946, 9.322, 12.57], [2.868, 5.732, 12.511], [-0.169, 2.55, 13.182], [9.375, 4.169, 14.651], [6.032, 4.143, 11.065], [1.458, -0.032, 15.926], [4.003, 1.078, 17.212], [7.337, 8.082, 11.438], [3.032, 6.882, 18.027]]}, "run_times": ["melt and quench of 2 cells with the learned potential PET-MAD, 64 runs (163 atoms): 2,127 to 6,183 s each on 4 vCPUs (AMD EPYC, Intel Xeon).", "r²SCAN relaxation in VASP, 128 runs (163 atoms): 764 to 6,133 s each on 16 vCPUs (AMD EPYC, Intel Xeon).", "HSE06 single point in VASP, 4 runs (163 atoms): 1,410 to 1,821 s each on 16 vCPUs (AMD EPYC, Intel Xeon)."]}